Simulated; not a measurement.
{"formula": "CdGeP2", "space_group": "I-42d", "property": "relaxed structure and ground state", "method": {"name": "r²SCAN+rVV10", "program": "dft", "in_general": "The crystal is relaxed with density functional theory in a plane-wave PAW code, using r²SCAN+rVV10, with spin. That is r²SCAN, a meta-GGA functional, with the nonlocal rVV10 term for dispersion forces. DFT starts from a learned potential's guess (PET-MAD or PET-OMat) where that lies near the starting structure, and from the starting structure too where the guess goes far. A few collinear magnetic orders are tried wherever a moment survives, and the relaxation keeps the starting symmetry unless such an order lowers it. All this is at 0 K, for perfectly ordered crystals, without zero-point energy, spin–orbit coupling or a Hubbard U."}, "structure": {"cell": {"a": 5.74, "c": 10.788}, "sites": [["Cd", "4a", 0, 0, 0], ["Ge", "4b", 0, 0, 0.5], ["P", "8d", 0.2831, 0.25, 0.125]], "relaxed_in": "r²SCAN+rVV10", "starting_structure": "a measured one from the Crystallography Open Database", "before_relaxation": {"space_group": "I-42d", "cell": {"a": 5.738, "c": 10.765}, "sites": [["Cd", "4a", 0, 0, 0], ["Ge", "4b", 0, 0, 0.5], ["P", "8d", 0.2839, 0.25, 0.125]]}}, "values": {"volume_Å3_per_atom": 22.22, "density_g_per_cm3": 4.62, "formation_energy_eV_per_atom": -0.157, "cohesive_energy_eV_per_atom": 3.28, "band_gap_eV": 1.31, "least_direct_gap_eV": 1.31, "magnetic_order": "none"}, "measured": ["Measured at an unlisted temperature: a = 5.738 Å and c = 10.765 Å (Zeitschrift für Kristallographie 155, 319, 1981; COD 8103559). The relaxed volume is 0.3% larger. In the measured cell, the relaxed fractional coordinates put every atom within 0.01 Å of its measured place."], "notes_on_the_results": {"notes": ["Relaxed CdGeP₂: space group I-42d, 8 atoms in the primitive cell, 22.22 Å³ per atom, 4.62 g/cm³", "Neighbours: Cd has 4 P at 2.55 Å [CdP₄ tetrahedron, angles 106 to 116°]. Ge has 4 P at 2.33 Å [GeP₄ tetrahedron]. P has 2 Ge at 2.33 Å and 2 Cd at 2.55 Å. The shortest Cd–Cd distance is 3.94 Å, Cd–Ge 3.94 Å and Ge–Ge 3.94 Å.", "Formation energy: −0.157 eV per atom, from hcp Cd (space group P6_3/mmc), Ge (space group Fd-3m) and black P (space group Cmce; measured enthalpies start from red P or else from white P, which lies higher).", "Magnetism: no moments survive from a start with parallel spins.", "Band gap (r²SCAN+rVV10): 1.31 eV, direct, at Γ."]}, "run_times": {"this_calculation": ["r²SCAN+rVV10 single point, 2 runs (8 atoms): 10 s (245 k-points) and 29 s (75 k-points, spin-polarised) on 4 vCPUs (AMD EPYC).", "r²SCAN+rVV10 relaxation (8 atoms, 75 k-points, 4 steps): 35 s on 4 vCPUs (AMD EPYC).", "r²SCAN+rVV10 single point with band energies, 2 runs (8 atoms, 75 k-points): 10 s (bands at 3 k-points) and 12 s (bands at 38 k-points) on 4 vCPUs (AMD EPYC).", "Together these used 6.4 vCPU-minutes."]}}